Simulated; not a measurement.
{"formula": "Sr2AuIn2", "space_group": "Amm2", "property": "Mössbauer parameters", "of": {"nucleus": "197Au"}, "method": {"name": "r²SCAN", "program": "dft", "known_error": "Those of linear gold(I) were 11 to 38% too small, and those of square-planar gold(III) up to 1.9 mm/s off, most of all where the measured one is near zero."}, "notes": ["Spin–orbit coupling is left out, which can move the gradients at and beside Au and In. In our tests it moved some heavy elements' by next to nothing, and Bi's in Bi₂Se₃ by over half.", "The line was fitted to shifts from −1.47 to +2.45 mm/s, so one outside that range may be further off."], "values": {"sites": {"Au": {"isomer_shift_mm_per_s": null, "quadrupole_splitting_mm_per_s": 4.01, "Vzz_1e21_V_per_m2": 37.6, "asymmetry": 0.21, "Vzz_axis": "along a"}}}, "structure": {"cell": {"a": 4.098, "b": 4.814, "c": 15.104}, "sites": [["Sr", "2a", 0, 0, 0], ["Sr", "2a", 0, 0, 0.2481], ["Au", "2b", 0.5, 0, 0.4237], ["In", "2b", 0.5, 0, 0.6188], ["In", "2b", 0.5, 0, 0.8233]], "relaxed_in": "r²SCAN", "starting_structure": "a calculated one from the Alexandria database"}, "ground_state": {"method": "r²SCAN", "program": "dft", "energy_above_hull_meV_per_atom": 78, "magnetic_order": "none"}, "notes_on_the_results": {"notes": ["The parameters are for atoms at rest. Velocities are for the γ ray of 77.3 keV. The splitting has the sign of eQVzz, for the ground level's tabulated quadrupole moment Q of +547 mb (Stone, IAEA, INDC(NDS)-0833, 2021).", "At Au the isomer shift comes out as +4.90 mm/s.", "By Löwdin's projections in the DFT code, Au's d orbitals hold 9.67 electrons, and dxy + dx²−y² − (dxz + dyz)/2 − dz² is −0.04, with z along the axis of Vzz. These counts move charge from anions to cations, so they compare only between sites with like neighbours, and to about 0.03 electron. A positive imbalance makes Vzz more positive, but uneven p orbitals, which aren't counted, often outweigh it.", "The isomer shift is against a source in Pt, from the density at the nucleus by a straight line that is fitted to the measured shifts of 12 sites. It misses those by nearly a fifth of their range, so the shift isn't given as a value."]}, "run_times": {"this_property": ["r²SCAN single point with electric field gradients (5 atoms, 2,688 k-points): 5.0 min on 4 vCPUs (Intel Xeon).", "r²SCAN single point with electric field gradients on a coarser k-mesh as a check (5 atoms, 1,188 k-points): 59 s on 4 vCPUs (Intel Xeon).", "r²SCAN single point (5 atoms, 560 k-points): 42 s on 4 vCPUs (Intel Xeon).", "Together these used 27 vCPU-minutes."]}}